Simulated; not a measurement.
{"formula": "Ba2Al3Si", "space_group": "Pmm2", "property": "plasma frequency and Fermi velocity", "method": {"name": "r²SCAN", "program": "The DFT code and BoltzTraP2 26.3.1", "known_error": "In our tests on 28 metals, its plasma frequencies missed the measured ones by 13% in the median and were mostly too high, most of all in the magnets Fe and FeSn, at 1.7 and 2.6 times the measured."}, "notes": ["BoltzTraP2 interpolated the bands from 195 irreducible k-points. The sums over the Fermi surface are at 300 K, without spin–orbit coupling. The plasma frequency is Drude's, unscreened. All electrons are taken to have one mean free path λ, which isn't calculated. Correlations that make electrons heavier are left out."], "values": {"plasma_frequency_eV": 2.46, "rms_fermi_velocity_1e5_m_per_s": 3.63, "resistivity_times_mean_free_path_1e-16_ohm_m2": 30.5, "lowest_plasma_frequency_eV": 2.13, "highest_plasma_frequency_eV": 2.64, "resistivity_times_mean_free_path_along_best_axis_1e-16_ohm_m2": 26.4, "resistivity_times_mean_free_path_along_worst_axis_1e-16_ohm_m2": 40.4}, "structure": {"cell": {"a": 4.456, "b": 5.198, "c": 7.716}, "sites": [["Ba", "1a", 0, 0, 0], ["Ba", "1c", 0.5, 0, 0.4884], ["Al", "1b", 0, 0.5, 0.3235], ["Al", "1b", 0, 0.5, 0.6637], ["Al", "1d", 0.5, 0.5, 0.8331], ["Si", "1d", 0.5, 0.5, 0.1587]], "relaxed_in": "r²SCAN", "starting_structure": "a calculated one from the Alexandria database"}, "ground_state": {"method": "r²SCAN", "program": "dft", "energy_above_hull_meV_per_atom": 15, "magnetic_order": "none"}, "notes_on_the_results": {"notes": ["The plasma frequency is 2.64 eV along a, 2.58 along c and 2.13 along b, with a root mean square of 2.46. On their own k-mesh, these sums have 0.52 states per eV and atom at the Fermi level.", "The resistivity times λ is 26.4 × 10⁻¹⁶ Ω m² along a, 27.9 along c and 40.4 along b, with a harmonic mean of 30.5."]}, "run_times": {"this_property": ["r²SCAN single point with band energies (6 atoms, 240 k-points, bands at 84 k-points): 15 s on 4 vCPUs (AMD EPYC).", "r²SCAN single point with band energies, 2 runs (6 atoms, 240 k-points): 6 s (bands at 195 k-points) and 8 s (bands at 320 k-points) on 16 vCPUs (AMD EPYC).", "BoltzTraP2, band interpolation and Boltzmann transport, 2 runs (6 atoms, 4 bands): 2 s (84 irreducible k-points) and 3 s (195 irreducible k-points) on 4 vCPUs (AMD EPYC).", "Together these used 5.1 vCPU-minutes."]}}